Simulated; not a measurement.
{"series": "Exchange of hydroxide, oxide or water for C₂H₅NO₂, to give Mo(VI) with n × glycinate, at a net charge of 0", "what_changes": "the number of ligands, n", "about": "These values are gathered from the members' own records, and the series may have further members that aren't given here. A pair of members is compared in the methods that have both. The methods disagree on it if two put it in opposite orders, each by more than any stated margin, and it's otherwise too close to tell if one is within that margin. Signs are counted likewise. A percentage is null where the mean size is within the margin. Agreement between methods doesn't show that they're right.", "quantities": [{"quantity": "log₁₀ K of exchange, with 12 outer waters", "methods_and_checks": ["Single points in def2-TZVPD and SMD water, with any CCSD(T) in a local approximation (DLPNO) and near its basis limit, on B3LYP-D4's structures and vibrations of the lowest forms that a learned potential proposed, at 25 °C. Any CCSD(T) has ωB97M-V's outer waters. All methods share their arrangements, which scatter by about 6 kJ/mol a solute, so small differences between members may be chance. We found too few measured constants of this sort to check it. As a rough guide, this is the check of our binding constants. Against 553 binding constants that were measured, or follow from measured constants, ωB97M-V's values with 12 outer waters were 2.5 powers of ten off on average (50% of their mean size), with a mean error of +1.8.", "The local approximation can err more for a metal's oxo ions than for other species. On seven such reactions it was within 0.04 eV of canonical CCSD(T) for four, and off by 1.0, 2.2 and 2.3 powers of ten for the rest, the last being for HMnO₄'s pKa with no outer waters, which it puts at −2.0 against the canonical −4.3 (about 50% off)."], "members": [{"member": "n = 1", "note": "[MoO₂(OH)₂(H₂O)] + C₂H₅NO₂ ⇌ [MoO₂(C₂H₄NO₂)(OH)(H₂O)] + H₂O.", "ωB97M-V": 2.2, "PBE0-D3(BJ)": -0.3, "r²SCAN-D4": -0.4}, {"member": "n = 2", "note": "[MoO₂(C₂H₄NO₂)(OH)(H₂O)] + C₂H₅NO₂ ⇌ [MoO₂(C₂H₄NO₂)(C₂H₅NO₂)(OH)] + H₂O.", "ωB97M-V": 1.1, "PBE0-D3(BJ)": 1.6, "r²SCAN-D4": 0.7, "CCSD(T)": 1.2}]}, {"quantity": "log₁₀ K of exchange, with no outer waters", "methods_and_checks": ["Single points in def2-TZVPD and SMD water, with any CCSD(T) in a local approximation (DLPNO) and near its basis limit, on B3LYP-D4's structures and vibrations of the lowest forms that a learned potential proposed, at 25 °C. Each species' form was chosen by ωB97M-V, allowing for outer waters, and so needn't be its lowest without them, or in another method. We found too few measured constants of this sort to check it. As a rough guide, this is the check of our binding constants. Against 553 binding constants that were measured, or follow from measured constants, ωB97M-V's values with no outer waters were 9.3 powers of ten off on average (185% of their mean size), with a mean error of +9.3.", "The local approximation can err more for a metal's oxo ions than for other species. On seven such reactions it was within 0.04 eV of canonical CCSD(T) for four, and off by 1.0, 2.2 and 2.3 powers of ten for the rest, the last being for HMnO₄'s pKa with no outer waters, which it puts at −2.0 against the canonical −4.3 (about 50% off)."], "members": [{"member": "n = 1", "note": "[MoO₂(OH)₂(H₂O)] + C₂H₅NO₂ ⇌ [MoO₂(C₂H₄NO₂)(OH)(H₂O)] + H₂O.", "ωB97M-V": 3.3, "PBE0-D3(BJ)": 2.9, "r²SCAN-D4": 2.4, "LC-ωPBE-D3(BJ)": 3.9}, {"member": "n = 2", "note": "[MoO₂(C₂H₄NO₂)(OH)(H₂O)] + C₂H₅NO₂ ⇌ [MoO₂(C₂H₄NO₂)(C₂H₅NO₂)(OH)] + H₂O.", "ωB97M-V": 3.7, "PBE0-D3(BJ)": 4.1, "r²SCAN-D4": 4.6, "LC-ωPBE-D3(BJ)": 3.9, "CCSD(T)": 3.9}]}, {"quantity": "the product's shortest bond from the centre to that ligand, in Å", "methods_and_checks": ["B3LYP-D4 in C-PCM water, with no outer waters. Each species' form was chosen by ωB97M-V, allowing for outer waters, and so needn't be its lowest without them, or in another method."], "members": [{"member": "n = 1", "note": "In [MoO₂(C₂H₄NO₂)(OH)(H₂O)].", "B3LYP-D4": 2.042}, {"member": "n = 2", "note": "In [MoO₂(C₂H₄NO₂)(C₂H₅NO₂)(OH)].", "B3LYP-D4": 2.06}]}]}